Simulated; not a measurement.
{"material": "amorphous Sb₄₃S₅₇", "nominal_atomic_percent": {"S": 57.0, "Sb": 43.0}, "how_its_cells_were_made": "A learned potential (a NEP) cooled 6 melts of about 100 atoms (starting temperature 1200 K) at 0.7 K/ps, under 0.3 GPa, and another, PET-MAD, annealed them. VASP, in r²SCAN+rVV10 without spin, then relaxed each glass's atoms and volume at 0 K. The melts were cooled under a load, which was chosen to bring six trial glasses near their measured densities. So fast a quench leaves more disorder than a real glass has, and the composition may really crystallise or unmix.", "cell": "Number 5 of 6. One cell's values scatter about the glass's.", "atoms_in_the_cell": {"S": 56, "Sb": 42}, "structure": {"method": "A learned potential's quench, last relaxed in r²SCAN+rVV10 by our DFT code.", "cubic_cell_side_angstrom": 13.954, "positions_angstrom": {"S": [[10.63, 9.78, 8.47], [12.14, 4.5, 9.35], [9.3, 5.78, 11.42], [1.58, 2.82, 1.69], [10.58, 0.86, 3.39], [6.56, 5.85, 9.01], [9.0, 3.2, 5.64], [3.06, 6.84, 10.61], [7.88, 10.4, 3.79], [3.53, 10.5, 0.08], [1.36, 5.98, 3.46], [7.43, 10.72, 0.59], [0.9, 6.35, 7.62], [10.23, 13.5, 9.02], [0.15, 9.41, 1.57], [8.11, 11.33, 11.04], [9.39, 13.49, 13.57], [13.21, 7.91, 10.31], [12.17, 1.57, 6.46], [3.69, 1.02, 4.27], [8.09, 11.6, 7.04], [0.76, 9.3, 5.25], [7.14, 13.58, 4.16], [10.22, 2.18, 11.69], [1.15, 1.14, 9.61], [8.05, 6.38, 0.8], [12.28, 4.02, 3.84], [5.94, 5.21, 5.29], [5.75, 5.07, 12.32], [12.36, 12.75, 1.39], [10.74, 10.18, 13.49], [13.64, 2.9, 12.21], [6.43, 1.7, 12.95], [7.73, 1.75, 8.58], [3.72, 9.15, 8.02], [6.38, 2.64, 2.55], [4.6, 13.27, 7.2], [6.62, 8.55, 6.33], [3.95, 8.31, 4.41], [3.21, 3.09, 11.55], [11.85, 11.63, 6.22], [9.63, 6.34, 3.89], [4.27, 3.3, 7.7], [12.77, 13.57, 11.84], [11.06, 4.63, 0.43], [1.49, 6.18, 13.7], [11.45, 6.94, 6.76], [4.4, 13.85, 0.75], [5.25, 9.41, 11.33], [4.67, 5.87, 1.87], [1.15, 3.04, 5.44], [11.14, 9.62, 3.58], [3.47, 12.68, 10.89], [1.46, 12.72, 2.15], [0.97, 11.07, 8.49], [1.07, 13.15, 5.59]], "Sb": [[5.12, 11.73, 12.55], [12.65, 1.72, 10.27], [5.84, 6.93, 13.9], [12.97, 1.62, 4.13], [1.59, 1.27, 12.0], [8.63, 6.3, 7.61], [11.49, 0.78, 13.63], [13.84, 8.05, 13.45], [13.21, 11.0, 4.25], [6.76, 0.55, 1.2], [0.81, 5.97, 10.11], [2.39, 10.84, 6.5], [2.91, 9.27, 10.29], [5.33, 13.64, 9.49], [9.84, 3.88, 3.35], [11.51, 11.7, 10.13], [9.87, 0.88, 5.74], [2.81, 3.55, 3.73], [2.54, 0.94, 6.54], [9.04, 8.28, 9.66], [9.8, 11.67, 1.29], [4.6, 3.28, 13.57], [8.78, 4.37, 13.39], [8.61, 0.51, 10.59], [2.9, 7.57, 2.3], [12.85, 4.92, 6.98], [6.78, 10.2, 9.27], [11.81, 7.28, 3.2], [6.09, 1.73, 4.85], [6.23, 7.38, 4.16], [8.94, 9.56, 5.82], [0.21, 4.89, 1.47], [3.75, 11.92, 2.1], [4.74, 5.78, 7.38], [6.25, 11.51, 5.35], [8.46, 9.5, 12.72], [11.15, 7.13, 0.33], [5.57, 2.64, 9.66], [9.63, 4.29, 9.48], [12.97, 8.57, 7.9], [13.29, 12.82, 7.87], [0.28, 11.57, 0.33]]}}, "density": {"method": "The volume that VASP's r²SCAN+rVV10 gave after the learned potential's quench.", "known_error": "It was about 4% under the measured density in 32 chalcogenide glasses and films.", "g_per_cm3": 4.22}, "thermal_conductivity": {"method": "Calculated by the harmonic theory of Allen and Feldman, in r²SCAN+rVV10 without spin, by our plane-wave PAW DFT code. That relaxed the cell's atoms again at its volume, to 0.003 eV/Å, and found its force constants by perturbation theory, at 300 eV and Γ. They were interpolated to 4×4×4 wavevectors, with the long-ranged forces of the Born charges. A mode's diffusivity sums its couplings to the others by the heat flux, and we gave that sum's delta function a Gaussian's standard deviation of 0.46 meV, which is four spacings of the lower half of the modes. The modes have Bose–Einstein statistics, and the structure is frozen at every temperature. Anharmonicity, the long free paths of sound waves, any electrons' heat and a film's interfaces are left out.", "known_error": "It usually reads low, and it failed its check on changes. For about 35 chalcogenide glasses and films at room temperature, it gave a median of about 0.75 of the measured value, and 0.6 to 1.15 for eight in ten. Most bulk selenides read about 0.7, as did Ge₂Sb₂Te₅, the best-measured film, while one laboratory's films and two Te-rich glasses mostly read high. It followed the changes among bulk Ge–Ga–Se glasses, but among like tellurides it did worse than assuming none. Other temperatures are unchecked, and many such glasses soften or crystallise below 600 K.", "at_300_k_w_per_m_k": 0.204, "along_x_y_and_z_at_300_k_w_per_m_k": [0.232, 0.195, 0.186], "by_temperature_w_per_m_k": {"100 K": 0.161, "150 K": 0.183, "200 K": 0.194, "250 K": 0.2, "300 K": 0.204, "400 K": 0.208, "500 K": 0.21, "600 K": 0.211}}, "dielectric_response": {"method": "Perturbation theory in r²SCAN+rVV10 by our DFT code, on one shifted k-point, with the ions' part from the harmonic modes at Γ. One soft mode can dominate that part in a cell.", "known_error": "These weren't checked against measurements, and defect levels in a quenched cell's gap can inflate them. In 99 chalcogenide cells the electronic constant was a median 6% above that of a method in VASP, and the static one 9%.", "electronic_dielectric_constant": 8.85, "static_dielectric_constant": 22.3, "mean_born_charges_e": {"S": -2.23, "Sb": 2.98}}, "run_times": ["r²SCAN+rVV10 relaxation, perturbation theory with a field and Allen–Feldman sums in our DFT code (98 atoms): 706 s on 16 vCPUs (AMD EPYC)."]}